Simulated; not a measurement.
{"formula": "RuSi", "space_group": "P2_13", "property": "point defect", "of": {"defect": "B on Si's site"}, "method": {"name": "r²SCAN supercell at one k-point, searched from several starting structures in PBEsol, corrected for its size, and set against HSE06's band edges, with the energies of the states that are stable or nearly so from a larger supercell of 160 atoms", "program": "VASP 6.6.1, with our DFT code for the band edges and the permittivity, and pydefect 0.10.1 for the correction", "known_error": "Twenty-four acceptors' levels were 0.26 eV from measured ones on average, and mostly too deep; formation energies were 0.5 eV off for Schottky and Frenkel pairs, nearly all in halides, and a like calculation of neutral oxygen vacancies was 0.8 eV off; those tests had no larger supercell, with which 21 acceptors' error fell from 0.22 to 0.16 eV."}, "notes": ["Charges from +1 to −1 were calculated, in a supercell of 72 atoms whose images lie 10.5 Å apart. There, at one mean-value k-point, away from Γ, VASP relaxed eight defect structures with PBEsol, and then, with r²SCAN, the best at each charge that the defect held. A relaxation stops, often at its first step in the second functional, once it is predicted to gain under 4 meV more in the first or 8 meV in the second, and that gain is counted. One that runs out of steps may have up to 50 meV left. The size correction (after Kumagai and Oba) uses a static permittivity of 46, from our DFT code's perturbation theory with r²SCAN. That functional gives this crystal a direct gap of only 0.40 eV, so the permittivity is a rough one, from a coarse k-mesh that avoids the points of high symmetry.", "This method can miss carriers that trap themselves on low-spin Co in its oxides, so it may miss one on Ru here, and a shallow level may in truth be deep.", "Only the nearest neighbours are listed, so longer bonds may be left out.", "The remaining notes are on the crystal's structure and ground state.", "In an intermetallic compound, boride, carbide or silicide of a transition metal, the gap in r²SCAN can be too wide as well as too narrow."], "values": {"host_band_gap_eV": 0.74, "stable_charges": [0, -1], "transition_levels": [{"charges": "0/-1", "above_valence_band_eV": 0.01, "below_conduction_band_eV": 0.73, "kind": "shallow acceptor"}], "formation_energy_with_fermi_level_at_valence_band_top_eV": {"0": 1.52, "-1": 1.53}, "formation_energy_with_fermi_level_in_mid_gap_eV": 1.16, "growth_for_these_energies": {"favours_the_defect": "most", "chemical_potentials_from_elements_at_0_K_eV": {"B": -0.36, "Si": -0.97}, "in_equilibrium_with": ["solid RuB (structure by analogy)"]}}, "structure": {"cell": {"a": 4.705}, "sites": [["Ru", "4a", 0.1207, 0.1207, 0.1207], ["Si", "4a", 0.4125, 0.4125, 0.4125]], "relaxed_in": "r²SCAN", "starting_structure": "a calculated one from the Materials Project"}, "ground_state": {"method": "r²SCAN", "program": "our DFT code", "energy_above_hull_meV_per_atom": 0, "magnetic_order": "none"}, "notes_on_the_results": {"notes": ["Aligned by the mean electrostatic potential, HSE06's valence-band top lies 0.29 eV below r²SCAN's, and its conduction-band bottom 0.16 eV above r²SCAN's, whose gap is 0.29 eV with the supercell's settings. Unless it is said below, a deep level stays put while those edges move, so its depth changes by that edge's shift.", "With r²SCAN, VASP also relaxed the states that are stable or nearly so in a larger supercell, of 160 atoms whose images lie 14.1 Å apart, and corrected them likewise. That changed their energies by 0.00 eV at −1. The results include those changes, while the structures and any other state's energy are the first cell's. Counting from the valence-band top, the first cell alone gave (0/−1) shallow, about 0.01 eV from the valence-band top by a hydrogen-like model.", "The level (0/−1) is shallow: no deeper state of its hole was found by a search that began in PBEsol, and a hydrogen-like model with a calculated band mass of 1.5 free-electron masses binds it by roughly 0.01 eV.", "At a charge of −1, it has 7 Ru at 2.23 to 2.76 Å, where Si had 7 Ru at 2.38 to 2.70 Å."]}, "run_times": {"this_property": ["Our DFT code, r²SCAN single point (8 atoms, 5×5×5 k-mesh): 2 s on 4 vCPUs (AMD EPYC).", "Our DFT code, HSE06 single point with band energies, 3 runs (8 atoms, 128 k-points): from 31 s (bands at 3 k-points) to 77 s (bands at 10 k-points) on 16 vCPUs (AMD EPYC), summing to 3.0 min.", "Our DFT code, r²SCAN single point with band energies (8 atoms, 250 k-points, bands at 4 k-points): 3 s on 4 vCPUs (AMD EPYC).", "Our DFT code, r²SCAN DFPT permittivity and Born charges with their ground state (8 atoms, 5×5×5 k-mesh): 69 s on 4 vCPUs (AMD EPYC).", "Our DFT code, r²SCAN DFPT Γ-point phonons with their ground state (8 atoms, 5×5×5 k-mesh): 4.8 min on 4 vCPUs (AMD EPYC).", "pydefect, finite-size charge corrections, 8 runs: 2 to 3 s each on 4 vCPUs (AMD EPYC), summing to 18 s.", "Its runs, timed or not, include those on the perfect crystal, and any on an element, but not those behind its hull of competing phases."]}}